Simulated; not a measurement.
{"formula": "Ba2YCu2F11", "space_group": "P3_2", "property": "magnetic ground state among collinear orders", "method": {"name": "r²SCAN+U (U = 3 eV on Cu)", "program": "dft", "known_error": "It can choose the wrong order, or give one to a crystal that really has none, and on three antiferromagnets of divalent Cu in our tests, r²SCAN with a U made the strongest coupling 1.3 to 1.9 times the measured one. Its competing phases and elements may have used any of our builds. Put on one zero, their energies agreed within 0.13 meV per atom in nine of ten, but about one magnetic run in fifty ended in another state."}, "notes": ["The moments are spins alone, and a site's is that within a sphere whose radius is about 0.4 of its atom's shortest bond.", "A label such as Cu1 counts that element's sites, in the structure's order.", "In our tests on five chlorides and bromides, the gap in r²SCAN with a U was up to 1.5 eV too narrow. We have tested no fluoride, whose gap may be several eV too narrow."], "caution": "Some of these results are doubtful; see the notes after them.", "values": {"magnetic_order": "ferrimagnetic", "kind_of_order_is_decided_in_this_method": true, "net_moment_μB_per_formula_unit": 0.0, "site_moments_μB": {"Cu1": 0.8, "Cu2": -0.78, "F3": 0.04, "F4": -0.05, "F11": -0.05}, "list_of_orders": [{"order": "spins opposed in all of the Cu1–Cu2 pairs at 3.31 Å, all at 3.58 Å and 1/3 at 5.61 Å", "energy_meV_per_magnetic_atom": -5.0}, {"order": "the ground state's order (spins opposed in all of the Cu1–Cu2 pairs at 3.31 Å, all at 3.58 Å and all at 5.61 Å)", "energy_meV_per_magnetic_atom": -4.9}, {"order": "spins opposed in 1/3 of the Cu1–Cu2 pairs at 3.31 Å, all at 3.58 Å and all at 5.61 Å", "energy_meV_per_magnetic_atom": -4.2}, {"order": "spins opposed in 1/3 of the Cu1–Cu2 pairs at 3.31 Å, all at 3.58 Å and 1/3 at 5.61 Å", "energy_meV_per_magnetic_atom": -4.2}, {"order": "parallel spins", "energy_meV_per_magnetic_atom": 0}]}, "structure": {"cell": {"a": 7.747, "c": 13.156}, "sites": [["Ba", "3a", -0.0024, 0.1346, 0], ["Ba", "3a", 0.5164, 0.1956, 0.7972], ["Y", "3a", 0.1998, 0.5539, 0.237], ["Cu", "3a", 0.0501, 0.3994, 0.7402], ["Cu", "3a", 0.3379, 0.2853, 0.5689], ["F", "3a", 0.0225, 0.2662, 0.313], ["F", "3a", -0.0261, 0.3746, 0.1295], ["F", "3a", 0.0837, 0.5117, 0.6044], ["F", "3a", 0.0806, 0.1608, 0.5163], ["F", "3a", 0.0755, 0.7802, 0.0424], ["F", "3a", 0.1266, 0.4745, 0.8909], ["F", "3a", 0.2494, 0.6368, 0.4129], ["F", "3a", 0.2901, 0.1589, 0.1365], ["F", "3a", 0.3776, 0.3401, 0.941], ["F", "3a", 0.4631, 0.374, 0.4313], ["F", "3a", 0.5912, 0.3636, 0.6182]], "relaxed_in": "r²SCAN+U (U = 3 eV on Cu)", "starting_structure": "a calculated one from the Materials Project"}, "ground_state": {"method": "r²SCAN+U", "program": "dft", "energy_above_hull_meV_per_atom": 50}, "notes_on_the_results": {"notes": ["By their coarse meshes of k-points, the list's energies can be several meV off.", "The crystal's relaxation moved far from the starting structure.", "Its opposed Cu moments are equal, as in an antiferromagnet, and it counts as ferrimagnetic only because no symmetry relates their sites. Spins are opposed in all of the Cu1–Cu2 pairs at 3.31 Å and in all at 3.58 Å.", "No state is clearly lower than this one, of those found from 20 collinear starts. The list's distances and energies, per Cu, are from rougher runs with fewer k-points, on the structure relaxed from parallel spins. With the full k-points, and relaxed only where that promised a gain, this state lies 4.9 meV per Cu below parallel spins. Relaxing this order promised next to no gain, so its structure is the one to which the parallel start relaxed. The list leaves out further states, from −3.9 up.", "The electrons with a U may settle in several states, and this is the lowest that a search found in this cell."]}}